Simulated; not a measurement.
{"film": "amorphous In–Ga–Zn oxide (In:Ga:Zn = 4:1:1)", "defect": "an added H₂ molecule", "method": "Plane-wave PAW DFT in our DFT code, at the one k-point (¼, ¼, ¼) and at the film's own fixed lattice. r²SCAN found the structures, with the middle of a smooth cutoff at 330 eV in the searches and then at 540 eV. HSE06, DD-PBE0 and HISS are single points at those structures, at 510 eV. DD-PBE0 has 1/ε∞ = 0.257 of exact exchange, by the film's calculated ε∞, and HISS is a double range-separated hybrid. An even number of electrons was relaxed without spin, and then tested for a lower magnetic state in r²SCAN, but in the hybrids only at saddles with a narrow gap. \"HSE06, relaxed\" is no single point, but has each structure converged again in HSE06. At each charge DFT relaxed starting structures about the site, and for a full shell that stayed there a learned potential proposed more. The lowest form at the site was taken, which needn't be the lowest in the cell. Where hops were searched, it then settled, step by step, into any lower minimum that it reaches with its electrons kept, either over less than 0.2 eV or, if that minimum is no hop away, by a way no higher than its lowest hop. Values are for the settled form unless they say otherwise. Only intact H₂ was searched, and a split pair may lie lower. Its turning is treated as a harmonic vibration, which is crude in a wide void. A formation energy has the Fermi level at the conduction edge, counts O from ½O₂ and H from ½H₂ at rest, and has Kumagai and Oba's correction for a charge's images. A level (q/q′) is the Fermi level at which those charges tie. Levels are counted from the same method's conduction edge in the perfect cell, with its atoms at rest, so a negative one is in the gap and a positive one in the band. A hop moves an O or H by over 1.5 Å to another site, or changes what an H is bonded to. It keeps any trapped electrons at every minimum and saddle on its way, and in r²SCAN has a barrier back of at least 0.15 eV. Its barrier is r²SCAN's highest saddle over the start, with no zero-point energy or correction for images. Where it has several, those within 0.1 eV of that one were tested too, and some lower ones, as where its prefactor is large. Its rate adds the waiting time over any of them that lengthens the wait by a quarter or more in some method. An untested one may still be the slowest. A rate is along that one way, and counts no time in any minimum but the start. A hop's end may fall further. A single hop may be undone, so these aren't the activation energies of diffusion. Rates are from harmonic transition-state theory with quantum modes and no thermal expansion, times Skodje and Truhlar's tunnelling factor for a parabolic barrier. A prefactor is one saddle's rate divided by exp(−barrier/kT), so it includes the zero-point energy, which the barrier leaves out. Every method's rate has r²SCAN's prefactor, in which any other mode within 15 cm⁻¹ of zero counts as 15. A site that has no such form, as one that traps nothing, has no value. A hop is a site's lowest of its sort in r²SCAN, even where the defect would sooner ionise. A site has no value where none of that sort was converged, and may have none where its search suggests a lower one, so those that have one needn't be typical. Nor has it one in a method in which the hop is shallow, with a filled level at its start or a counted saddle over the conduction edge or within 0.3 eV of it. Two sites of a cell that give the same values, as where they lead to one form, count once. Each quantity is over the sites that have it in all the methods shown, and a method that lacks over a fifth of its sites isn't shown. Sites are grouped by the metals about the vacant site, the hydroxyl's O or the hydride, and for a level about the O that was taken out.", "film's_making": "The film is modelled by 7 cubic, periodic and stoichiometric cells of 174 atoms, with no surface and no hydrogen of their own. A learned potential cooled each from a melt, at 10 K/ps from 1,900 to 700 K, at no pressure. 1 more of this film's cells was dropped for beginning to crystallise. r²SCAN relaxed the cells to zero pressure, though a cube keeps a shear stress of about 1 GPa, and aged them: it put a vacancy (neutral, and +2) or a proton at each O, or a hydride beside each metal atom, relaxed, undid that and relaxed again, and kept any form that was over 0.04 eV lower with no O–O or metal–metal bond. A wider search can still find lower ones. A sputtered or ALD film isn't made so, and its structure may differ.", "known_errors": {"levels": "At 34 sites r²SCAN's search was repeated with twice the effort and another seed. Of their 60 forms, 49 kept their energy within 0.05 eV. Seven came out lower, by up to 0.4 eV (about 30% of r²SCAN's gap), and four higher, by up to 0.75. Forms in five compositions were relaxed again in cells eight times as large, in r²SCAN at the lower cutoff and with no new search. Some bare vacancies then gave their electrons to the band, and fell by 0.4 to 1.5 eV (30% of r²SCAN's gap or more), so the small cell can hold forms that a film wouldn't. They were all three neutral ones whose filled level lay within 0.3 eV of the conduction edge, three of 13 from there to 0.7, and seven of nine at +1 within 0.6, but none of 13 deeper forms. With electrons kept at the defect, 39 levels moved by 0.05 eV (root mean square; 4% of that gap), and 81 formation energies by 0.06, but 20 others, in which more than five atoms move over 0.5 Å, by 0.18 (15%). At the same structures, 16 r²SCAN levels differed in VASP by 0.04 eV, and 40 formation energies by 0.07 (root mean squares; 3 and 5% of the gap). From each method's conduction edge, 29 levels lay on average 0.57 eV higher in r²SCAN than in the RPA with G₀W₀'s edge, and 0.40 higher in HSE06 (19 and 14% of G₀W₀'s gap). DD-PBE0's and HISS's differed from the RPA's by 2 and 5% of it (root mean squares), though their gaps are 17% wider.", "hops": "At 34 sites r²SCAN's search was repeated with twice the effort and another seed. Of their 50 lowest barriers, 37 stayed within 0.05 eV. The rest moved by a median of 24%, and three several-fold, mostly as the defect began in another form. At the full cutoff and with opposite finite differences, 12 hops' r²SCAN prefactors moved by 0.08 of a decade (root mean square; 20%), but the harmonic approximation itself wasn't tested. Converged again in cells eight times as large, in r²SCAN at the lower cutoff, 61 barriers moved by 0.10 eV (root mean square; 12% of their mean), and most where the defect rearranges the film widely. Nine more had saddles whose filled level lay over r²SCAN's conduction edge or within 0.3 eV of it, and at least four of those ionised. Even with their electrons kept at the defect, the nine fell by 25% on average (17% in HSE06 at those structures), and two by over 75%. At the same structures, 31 r²SCAN barriers differed in VASP by 0.05 eV (root mean square; 6%). Against the RPA at the same structures, 36 barriers of defects with H were on average 12% lower in r²SCAN, and 7 to 8% in HSE06 and DD-PBE0, while HISS's scattered by 12%. For 24 of bare vacancies, the root mean square difference was 5% in HSE06 and DD-PBE0, 10% in r²SCAN and 14% in HISS."}, "lab_check": {"levels": "We found no measured energy of H₂ in such a film, so that is unchecked. In crystalline ZnO, r²SCAN's harmonic H–H stretch was 1.4% under the one that measured lines imply.", "hops": "We found no measured barrier or rate that is known to be this defect's, so these values are unchecked. Models of films' anneals and transistors' drift that were built on like calculations have missed their tests against measurements."}, "density_g/cm³": 6.37, "sites": "7 in 7 cells, each chosen beside its cell's widest void", "of_which_are_in_a_lower_form_of_their_cell,_to_which_the_defect_led,_and_needn't_be_typical": 1, "mean_gap_eV": {"r²SCAN": 1.18, "HSE06": 2.21, "DD-PBE0": 2.96, "HISS": 3.1, "HSE06, relaxed": 2.28}, "the formation energy at charge 0, where H₂ stays whole, in eV": {"sites": 5, "mean": {"r²SCAN": 0.16, "HSE06": 0.26, "DD-PBE0": 0.25, "HISS": 0.2, "HSE06, relaxed": 0.26}, "standard_deviation": {"r²SCAN": 0.16, "HSE06": 0.16, "DD-PBE0": 0.16, "HISS": 0.15, "HSE06, relaxed": 0.16}, "least": {"r²SCAN": -0.05, "HSE06": 0.05, "DD-PBE0": 0.05, "HISS": 0.01, "HSE06, relaxed": 0.06}, "most": {"r²SCAN": 0.34, "HSE06": 0.45, "DD-PBE0": 0.44, "HISS": 0.39, "HSE06, relaxed": 0.45}}, "the barrier of the lowest hop found at charge 0 (from H₂ to one H on metal and a hydroxyl), in eV": {"sites": 5, "mean": {"r²SCAN": 0.47, "HSE06": 0.48, "DD-PBE0": 0.49, "HISS": 0.57, "HSE06, relaxed": 0.48}, "standard_deviation": {"r²SCAN": 0.19, "HSE06": 0.21, "DD-PBE0": 0.21, "HISS": 0.26, "HSE06, relaxed": 0.2}, "least": {"r²SCAN": 0.22, "HSE06": 0.24, "DD-PBE0": 0.24, "HISS": 0.3, "HSE06, relaxed": 0.24}, "most": {"r²SCAN": 0.73, "HSE06": 0.72, "DD-PBE0": 0.73, "HISS": 0.86, "HSE06, relaxed": 0.72}}, "log10 of the rate per second of the lowest hop found at charge 0 (from H₂ to one H on metal and a hydroxyl), at 100 °C": {"sites": 5, "mean": {"r²SCAN": 6.6, "HSE06": 6.3, "DD-PBE0": 6.3, "HISS": 5.2, "HSE06, relaxed": 6.3}, "standard_deviation": {"r²SCAN": 2.1, "HSE06": 2.1, "DD-PBE0": 2.2, "HISS": 2.7, "HSE06, relaxed": 2.0}}, "log10 of the rate per second of the lowest hop found at charge 0 (from H₂ to one H on metal and a hydroxyl), at 250 °C": {"sites": 5, "mean": {"r²SCAN": 8.1, "HSE06": 8.0, "DD-PBE0": 7.9, "HISS": 7.1, "HSE06, relaxed": 7.9}, "standard_deviation": {"r²SCAN": 1.4, "HSE06": 1.4, "DD-PBE0": 1.5, "HISS": 1.8, "HSE06, relaxed": 1.4}}, "log10 of the rate per second of the lowest hop found at charge 0 (from H₂ to one H on metal and a hydroxyl), at 400 °C": {"sites": 5, "mean": {"r²SCAN": 9.0, "HSE06": 8.8, "DD-PBE0": 8.8, "HISS": 8.2, "HSE06, relaxed": 8.8}, "standard_deviation": {"r²SCAN": 1.0, "HSE06": 1.0, "DD-PBE0": 1.1, "HISS": 1.4, "HSE06, relaxed": 1.0}}, "the barrier of the lowest hop found at charge 0 (H₂ moves to another place), in eV": {"sites": 4, "mean": {"r²SCAN": 1.0, "HSE06": 0.95, "DD-PBE0": 0.94, "HISS": 0.89, "HSE06, relaxed": 0.94}, "standard_deviation": {"r²SCAN": 0.71, "HSE06": 0.68, "DD-PBE0": 0.68, "HISS": 0.65, "HSE06, relaxed": 0.68}, "least": {"r²SCAN": 0.46, "HSE06": 0.47, "DD-PBE0": 0.47, "HISS": 0.37, "HSE06, relaxed": 0.47}, "most": {"r²SCAN": 2.0, "HSE06": 1.92, "DD-PBE0": 1.91, "HISS": 1.81, "HSE06, relaxed": 1.92}}, "log10 of the rate per second of the lowest hop found at charge 0 (H₂ moves to another place), at 100 °C": {"sites": 4, "mean": {"r²SCAN": -1.8, "HSE06": -1.1, "DD-PBE0": -1.1, "HISS": -0.4, "HSE06, relaxed": -1.1}, "standard_deviation": {"r²SCAN": 10.1, "HSE06": 9.8, "DD-PBE0": 9.7, "HISS": 9.3, "HSE06, relaxed": 9.8}}, "log10 of the rate per second of the lowest hop found at charge 0 (H₂ moves to another place), at 250 °C": {"sites": 4, "mean": {"r²SCAN": 2.2, "HSE06": 2.7, "DD-PBE0": 2.7, "HISS": 3.2, "HSE06, relaxed": 2.7}, "standard_deviation": {"r²SCAN": 7.3, "HSE06": 7.0, "DD-PBE0": 7.0, "HISS": 6.7, "HSE06, relaxed": 7.1}}, "log10 of the rate per second of the lowest hop found at charge 0 (H₂ moves to another place), at 400 °C": {"sites": 4, "mean": {"r²SCAN": 4.4, "HSE06": 4.8, "DD-PBE0": 4.8, "HISS": 5.2, "HSE06, relaxed": 4.8}, "standard_deviation": {"r²SCAN": 5.7, "HSE06": 5.5, "DD-PBE0": 5.5, "HISS": 5.3, "HSE06, relaxed": 5.5}}}